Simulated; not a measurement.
{"formula": "Sr3FeMoO7", "space_group": "I4mm", "property": "effective masses", "method": {"name": "r²SCAN+U without spin–orbit coupling or phonons, as the bare bands' conductivity masses, averaged over each edge's carriers at 300 K", "program": "The DFT code and BoltzTraP2 26.3.1"}, "notes": ["A carrier's mass is the harmonic mean over directions.", "The distance to the next band is the least at one k-point, among the states within 0.1 eV of the edge.", "The moments are held in their order, which a real crystal may have lost at 300 K. Another order, even of nearly the same energy, can halve or double a heavy mass.", "Values are capped at 50 mₑ. A heavier mass is only rough, and the interpolation's noise can make it far too light.", "These masses can depend strongly on the U, and with the same U two codes differed by a quarter in one of our tests. Real carriers in such a crystal may hop as small polarons, which are left out.", "The remaining notes are on the crystal's structure and ground state.", "The gap in r²SCAN+U may be too narrow, but a U on Mo or W can also open a gap in a crystal that is really a metal.", "r²SCAN+U can choose the wrong magnetic order, or give one to a crystal that really has none."], "caution": "Some of these results are doubtful; see the notes after them.", "values": {"electron_mass_mₑ": 7.7, "electron_masses_by_direction_mₑ": {"in the ab plane": 5.6, "along c": 30}, "electron_density_of_states_mass_mₑ": 20, "effective_density_of_conduction_states_at_300_K_per_cm3": 2.3e+21, "distance_to_the_next_conduction_band_of_its_spin_eV": 0.0, "hole_mass_mₑ": 1.6, "hole_masses_by_direction_mₑ": {"in the ab plane": 1.0, "along c": "over 50"}, "hole_density_of_states_mass_mₑ": 2.7, "effective_density_of_valence_states_at_300_K_per_cm3": 1.1e+20, "distance_to_the_next_valence_band_of_its_spin_eV": 1.07}, "structure": {"cell": {"a": 3.968, "c": 20.563}, "sites": [["Sr", "2a", 0, 0, 0], ["Sr", "2a", 0, 0, 0.1684], ["Sr", "2a", 0, 0, 0.3666], ["Fe", "2a", 0, 0, 0.5765], ["Mo", "2a", 0, 0, 0.7786], ["O", "2a", 0, 0, 0.4817], ["O", "2a", 0, 0, 0.6897], ["O", "2a", 0, 0, 0.8737], ["O", "4b", 0, 0.5, 0.0875], ["O", "4b", 0, 0.5, 0.2818]], "relaxed_in": "r²SCAN+U (U = 2.5 eV on Fe and 2.7 eV on Mo)", "starting_structure": "a calculated one from the Materials Project"}, "ground_state": {"method": "r²SCAN+U", "program": "dft", "energy_above_hull_meV_per_atom": 5, "magnetic_order": "antiferromagnetic"}, "notes_on_the_results": {"notes": ["Holes: 1.04 mₑ in the ab plane and over 100000 along c, with a harmonic mean of 1.56. Their density-of-states mass, with all bands and valleys, is 2.68 mₑ. At the edge's own wavevector, the next band of its spin lies 1.24 eV lower. Among the states within 0.1 eV of the edge, that vertical distance falls to about 1.07 eV.", "HSE06 puts a band edge in another valley, so the masses may differ from these.", "The magnetic cell is twice as large as the crystal's primitive cell. That folds the bands, so the next band can be the same one, brought from another wavevector."], "on_the_method": {"known_error": "We have no test on magnets or on bands as narrow as its electrons', whose masses depend strongly on the functional and the U, and whose real carriers often hop as small polarons."}}, "run_times": {"this_property": ["r²SCAN+U single point with band energies, 6 runs (24 atoms, 128 k-points, spin-polarised): from 43 s (bands at 2 k-points) to 3.3 min (bands at 320 k-points) on 16 vCPUs (AMD EPYC), summing to 12 min.", "BoltzTraP2, band interpolation and Boltzmann transport (24 atoms, 6 bands, 494 irreducible k-points): 5 s on 4 vCPUs (AMD EPYC).", "Together these used 3.3 vCPU-hours."]}}